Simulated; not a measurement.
{"property": "migration barrier, by several methods", "host": "Si3N4", "host_structure": "β-phase", "defect": "interstitial As", "charge": 1, "unpaired_electrons": 0, "definition": "The highest point of the lowest path that was found on which the guest can travel without end in at least one direction, counted from the defect's lowest form (a form is a relaxed local minimum), at a fixed charge and spin. As for diffusion in equilibrium, the path needn't pass through that form, though a guest that starts there has to get out of it first. The guest may take a host atom's site while that atom stays beside it (within 3.3 Å for the lowest form, unless the path has a lower one, and about 4.3 Å on the way, or 0.3 Å more in the larger cell). It leaves out the energy to form the defect, and any trapping at others. That path is r²SCAN's, for travel along [0 0 1]. A rough first look in r²SCAN tried the charges +5, +3, +1 and −1, and set aside +5, for which it had no lowest form that held its carriers. This one was taken as the lowest of the rest over part of the gap. It needn't be the stable one at a given Fermi level.", "in_every_method": "The structures are r²SCAN's, in fixed supercells on the host's r²SCAN lattice, and the other methods' values are at those. A method shares the doubts of those that it builds on. There is no zero-point, thermal or spin–orbit term, and the two functionals have no added dispersion term. The values are for supercells with no spin polarisation, and a state with opposite moments on two parts of the defect can be lower. A charged cell has a uniform background, and no correction, which would nearly cancel in a barrier.", "check_against_measurements": "Only the two functionals were set against measurements of anything like this defect. The search can miss a lower form or path, which no later method would mend, and a measured barrier can include trapping or be along a harder direction.", "methods": [{"method": "r²SCAN", "program": "dft", "how": "Plane-wave PAW DFT, on the host's r²SCAN lattice, with the supercell fixed and all atoms free. Forms were relaxed from many starts and joined by climbing-image elastic bands, in r²SCAN at 420 eV, in 126 sites with one mean-value k-point. The search then went on from its low forms and hops in 280 sites with the Γ point. In all it took 89 relaxations and 63 bands in r²SCAN. r²SCAN's barrier is from single points on the deciding structures, at 520 eV with one mean-value k-point. Those runs were made earlier, and aren't among the times below.", "known_error": "It missed 10 loosely measured barriers of interstitials, most in nitrides, by 0.43 eV on average (at worst 1.15 too low).", "barrier_eV": 0.01}, {"method": "HSE06", "program": "dft", "how": "r²SCAN's value, plus the change from r²SCAN to HSE06 in self-consistent single points, in 126 sites at 520 eV with one mean-value k-point.", "known_error": "With its own structures it did about as well as r²SCAN on those.", "barrier_eV": 0.0}, {"method": "RPA+ on r²SCAN's orbitals", "program": "dft", "how": "r²SCAN's value, plus the change from r²SCAN to exact exchange with random-phase correlation and a local short-range correction, evaluated once on r²SCAN's orbitals. That is for the whole cell of 126 sites at 500 eV, without the cores' correlation, at the one k-point (½, ½, 0).", "known_error": "It wasn't checked on this sort of defect, and was no nearer than r²SCAN to other guests' measured barriers. Another k-point moved its change by up to 0.24 eV in a test with a small gap, and by 0.03 or less in four others.", "doubts": ["Some of these results are doubtful; see the notes after them."], "barrier_eV": 0.01, "each_run_with_its_scf": ["24.5 minutes on 32 vCPUs, with 25 GiB", "29.1 minutes on 32 vCPUs, with 25 GiB"], "notes_on_the_results": {"doubts": ["In this method r²SCAN's two structures are level within 0.03 eV, so they probably aren't its own minimum and saddle, and its own barrier may be higher."]}}, {"method": "RPA+ on HSE06's orbitals", "program": "dft", "how": "HSE06's value, plus the change from HSE06 to exact exchange with random-phase correlation and a local short-range correction, evaluated once on HSE06's orbitals. That is for the whole cell of 126 sites at 500 eV, without the cores' correlation, at the one k-point (½, ½, 0).", "known_error": "It wasn't checked on this sort of defect, and was no nearer than r²SCAN to other guests' measured barriers. Other k-points moved its change by up to 0.05 eV in five hops in Si and Ge.", "doubts": ["Some of these results are doubtful; see the notes after them."], "barrier_eV": 0.01, "each_run_with_its_scf": ["30.5 minutes on 32 vCPUs, with 32 GiB", "34.6 minutes on 32 vCPUs, with 32 GiB"], "notes_on_the_results": {"doubts": ["In this method r²SCAN's two structures are level within 0.03 eV, so they probably aren't its own minimum and saddle, and its own barrier may be higher."]}}, {"method": "CCSD(T) embedded in RPA+", "program": "dft", "how": "The value in RPA+ on HSE06's orbitals, plus the change when coupled cluster with singles, doubles and perturbative triples replaces it for 62 electrons on and around 1 As, 6 N and 6 Si, in the same cell and at the same k-point. It keeps about 8 to 11 virtual natural orbitals for each occupied one, with an MP2 correction for more. The rest of the crystal stays in RPA+.", "known_error": "It wasn't checked on this sort of defect, and was no nearer than r²SCAN to other guests' measured barriers. A larger region or more virtual orbitals moved it by up to 0.03 eV in five simple closed-shell hops.", "doubts": ["Some of these results are doubtful; see the notes after them."], "barrier_eV": 0.02, "each_run_with_its_scf_and_rpa": ["71.6 minutes on 32 vCPUs, with 40 GiB", "71.4 minutes on 32 vCPUs, with 40 GiB"], "notes_on_the_results": {"doubts": ["In this method r²SCAN's two structures are level within 0.03 eV, so they probably aren't its own minimum and saddle, and its own barrier may be higher."]}}], "warnings_in_those_runs": {"correlation_precision": "With these settings, the correlated method runs partly below double precision."}, "structures": {"about": "r²SCAN's places in the smaller cell, in Å, of the atoms near the change, at the minimum and then at the saddle, where like atoms are paired by nearness. The saddle needn't lie beside the minimum, so the arrows needn't show a single hop, and an atom's periodic image may be nearer to the guest than the place that is shown. A star marks CCSD(T)'s region.", "unit_cell_ang": [[7.605, 0.0, 0.0], [-3.803, 6.587, 0.0], [0.0, 0.0, 2.906]], "supercell_ang": [[0.0, 0.0, 8.717], [0.0, 13.173, 0.0], [-11.408, -6.587, 0.0]], "atoms": ["As* 0.00 0.00 0.00 → 0.00 0.00 0.65", "N* -1.02 2.12 -0.07 → -1.04 2.19 -0.05", "N* -1.32 -1.94 -0.07 → -1.38 -2.00 -0.05", "N* 2.34 -0.17 -0.07 → 2.42 -0.19 -0.05", "N* 1.42 2.05 1.36 → 1.38 2.00 1.34", "N* -2.49 0.21 1.36 → -2.42 0.19 1.34", "N* 1.06 -2.26 1.36 → 1.04 -2.19 1.34", "Si* 2.29 1.62 -0.08 → 2.26 1.57 -0.11", "Si* 0.26 -2.79 -0.08 → 0.23 -2.74 -0.11", "Si* -2.55 1.17 -0.08 → -2.49 1.17 -0.11", "Si* -0.21 2.68 1.40 → -0.23 2.74 1.40", "Si* -2.22 -1.52 1.40 → -2.26 -1.57 1.40", "Si* 2.43 -1.16 1.40 → 2.49 -1.17 1.40", "N 1.06 -2.26 -1.52 → 1.04 -2.20 -1.54", "N 1.42 2.05 -1.53 → 1.39 2.00 -1.54", "N -2.49 0.21 -1.53 → -2.43 0.21 -1.54", "Si -0.20 2.68 -1.55 → -0.21 2.68 -1.53", "Si -2.22 -1.51 -1.55 → -2.21 -1.52 -1.53", "Si 2.42 -1.16 -1.55 → 2.42 -1.16 -1.53", "N -1.02 2.15 2.82 → -1.04 2.21 2.83", "N -1.36 -1.96 2.82 → -1.39 -2.00 2.83", "N 2.37 -0.20 2.82 → 2.43 -0.20 2.83"]}, "run_times": ["r²SCAN single point, in the DFT code, 2 runs (127 atoms): 10 to 11 s each on 16 vCPUs (AMD EPYC).", "HSE06 single point, in the DFT code, 2 runs (127 atoms): 48 to 49 s each on 16 vCPUs (AMD EPYC).", "RPA+ single point on r²SCAN's orbitals, in the DFT code, 2 runs (127 atoms): 1,473 to 1,750 s each on 32 vCPUs (AMD EPYC).", "RPA+ single point on HSE06's orbitals, in the DFT code, 2 runs (127 atoms): 1,832 to 2,080 s each on 32 vCPUs (AMD EPYC).", "CCSD(T) within RPA+ single point on HSE06's orbitals, in the DFT code, 2 runs (127 atoms): 4,284 to 4,300 s each on 32 vCPUs (AMD EPYC)."]}